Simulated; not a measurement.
{"formula": "BaMg2ZnSe4", "space_group": "Cmcm", "property": "effective masses", "method": {"name": "r²SCAN+rVV10 without spin–orbit coupling or phonons, as the bare bands' conductivity masses, averaged over each edge's carriers at 300 K", "program": "The DFT code and BoltzTraP2 26.3.1", "known_error": "In our tests against HSE06 with spin–orbit coupling, r²SCAN's mean masses were 8% off for the electrons of 12 semiconductors and 13% off for the holes of nine, which were mostly too light."}, "notes": ["A carrier's mass is the harmonic mean over directions.", "The distance to the next band is the least at one k-point, among the states within 0.1 eV of the edge.", "Coordinates of k are in the reciprocal axes of the conventional cell.", "The remaining notes are on the crystal's structure and ground state.", "The gap in r²SCAN+rVV10 is typically 20 to 30% too narrow, by our tests."], "values": {"electron_mass_mₑ": 0.58, "electron_masses_by_direction_mₑ": {"along a": 0.34, "along c": 0.84, "along b": 0.98}, "electron_density_of_states_mass_mₑ": 0.63, "effective_density_of_conduction_states_at_300_K_per_cm3": 1.3e+19, "conduction_bottom_at": "zone-boundary point k = (0, 1, 0)", "distance_to_the_next_conduction_band_eV": 0.1, "hole_mass_mₑ": 0.71, "hole_masses_by_direction_mₑ": {"along c": 0.31, "along a": 1.8, "along b": 2.0}, "hole_density_of_states_mass_mₑ": 0.98, "effective_density_of_valence_states_at_300_K_per_cm3": 2.4e+19, "valence_top_at": "Γ", "distance_to_the_next_valence_band_eV": 0.1}, "structure": {"cell": {"a": 4.03, "b": 13.692, "c": 13.946}, "sites": [["Ba", "4c", 0, 0.122, 0.25], ["Mg", "8f", 0, 0.3749, 0.0509], ["Zn", "4c", 0, 0.8417, 0.25], ["Se", "4a", 0, 0, 0], ["Se", "4c", 0, 0.441, 0.25], ["Se", "8f", 0, 0.2565, 0.6074]], "relaxed_in": "r²SCAN+rVV10", "starting_structure": "a calculated one from the Alexandria database"}, "ground_state": {"method": "r²SCAN+rVV10", "program": "dft", "energy_above_hull_meV_per_atom": 77, "magnetic_order": "none"}, "run_times": {"this_property": ["r²SCAN+rVV10 single point with band energies, 6 runs (16 atoms, 24 k-points): from 10 s (bands at 40 k-points) to 31 s (bands at 320 k-points) on 16 vCPUs (AMD EPYC), summing to 2.5 min.", "BoltzTraP2, band interpolation and Boltzmann transport (16 atoms, 8 bands, 503 irreducible k-points): 16 s on 4 vCPUs (Intel Xeon).", "Together these used 40 vCPU-minutes."]}}